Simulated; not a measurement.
{"formula": "Ca3CrN4", "space_group": "Pnma", "property": "orbital make-up of the electronic states", "method": {"name": "r²SCAN, with Löwdin's projections of the states", "program": "our DFT code", "known_error": "In our tests on 61 crystals, our DFT code and VASP agreed within 0.05 eV on a centre and 1 point on a share nine times in ten, but another choice of orbitals often changes a share by 10 to 60% of itself, and typically moves a centre by 0.1 eV, or by 0.3 for an early metal's d and 0.7 for a metal's p."}, "notes": ["Our DFT code projects the states on free atoms' orbitals, made orthogonal by Löwdin's method, and our own script averages over energy, so counts and shares are approximate.", "A shell's centre is the mean energy of the middle 80% of its filled states, over all its element's atoms, and its marks are the means around their 10% and 90% points. Its count includes its share of the bonds, so a formally empty shell has one too.", "What a shell has below the lowest energy that is counted, as in the 2s bands of N, O and F, is left out, so its count can be short.", "Energies are from the valence-band top, and states are counted down to −12 eV. A shell may have gaps between its marks, so its centre is a mean and needn't be a level. Weight in a distant band can pull a mark far out, and the centre too.", "The shares of the highest filled and the lowest empty state are means over any states that are degenerate with them. Those within 0.3 eV can differ, since a flatter band nearby can outweigh that state.", "The rest of the states lies in shells that aren't named, such as most elements' outer s, or in no orbital, as between the atoms. Most metals' empty p shells aren't projected on, so their neighbours' counts and shares take in part of that weight.", "The empty d shell of Ca is projected on for the shares, and not for the counts.", "The d shell of Ca is wide enough to take in part of the neighbours' states, so its weight in the filled states can be too high.", "The remaining notes are on the crystal's structure and ground state.", "The gap in r²SCAN is typically 20 to 30% too narrow, by our tests."], "values": {"filled_shells": {"Cr 3d": {"electrons_per_atom": 4.2, "centre_eV": -3.47, "lower_mark_eV": -4.1, "upper_mark_eV": -2.5}, "N 2p": {"electrons_per_atom": 4.4, "centre_eV": -2.17, "lower_mark_eV": -3.8, "upper_mark_eV": -0.5}}, "shares_within_0.3_eV_of_the_valence_band_top_percent": {"N 2p": 88, "Ca 3d": 9, "Cr 3d": 1, "the rest": 2}, "shares_within_0.3_eV_of_the_conduction_band_bottom_percent": {"Cr 3d": 54, "N 2p": 19, "Ca 3d": 18, "the rest": 9}, "shares_of_the_highest_filled_state_percent": {"N 2p": 90, "Ca 3d": 7, "Cr 3d": 2, "the rest": 1}, "shares_of_the_lowest_empty_state_percent": {"Cr 3d": 58, "Ca 3d": 18, "N 2p": 14, "the rest": 9}}, "structure": {"cell": {"a": 7.024, "b": 8.342, "c": 7.388}, "sites": [["Ca", "4c", 0.1451, 0.25, 0.0559], ["Ca", "8d", 0.0583, 0.5442, 0.28], ["Cr", "4c", 0.2127, 0.25, 0.5089], ["N", "4c", 0.1925, 0.25, 0.7454], ["N", "4c", 0.4879, 0.25, 0.0826], ["N", "8d", 0.1686, 0.5773, 0.9488]], "relaxed_in": "r²SCAN", "starting_structure": "a calculated one from the Alexandria database"}, "ground_state": {"method": "r²SCAN", "program": "our DFT code", "energy_above_hull_meV_per_atom": 61, "magnetic_order": "none"}, "notes_on_the_results": {"notes": ["The remaining notes are on the crystal's structure and ground state.", "The crystal lies 61 meV per atom above another structure of this formula, one built by analogy with a form of Sr₃CrN₄, in space group Pbca."]}, "run_times": {"this_property": ["Our DFT code, r²SCAN single point with density of states, 2 runs (32 atoms, 48 k-points, 448-point k-mesh for the density of states): 50 to 66 s each on 16 vCPUs (AMD EPYC).", "Of these, the runs added for the analysis of the shells (methods run: r²SCAN) used 18 vCPU-minutes.", "Of these, the runs added for the analysis of the band edges (methods run: r²SCAN) used 13 vCPU-minutes.", "A calculation may also rest on runs that weren't added for it."]}}